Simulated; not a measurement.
{"formula": "Au4InSi", "space_group": "P-1", "property": "Mössbauer parameters", "of": {"nucleus": "197Au"}, "method": {"name": "r²SCAN", "program": "dft", "known_error": "Those of linear gold(I) were 11 to 38% too small, and those of square-planar gold(III) up to 1.9 mm/s off, most of all where the measured one is near zero."}, "notes": ["Spin–orbit coupling is left out, which can move the gradients at and beside Au and In. In our tests it moved some heavy elements' by next to nothing, and Bi's in Bi₂Se₃ by over half.", "Where the asymmetry is near 1, the signs and Vzz's axis say little."], "caution": "The crystal's structure or ground state is in some doubt; see the notes after the results.", "structure": {"cell": {"a": 4.732, "b": 7.537, "c": 7.073, "alpha": 100.05, "beta": 104.34, "gamma": 98.81}, "sites": [["Au", "2i", 0.2462, 0.4175, 0.0711], ["Au", "2i", 0.0755, 1.0648, 0.813], ["Au", "2i", 0.1354, 0.428, 0.6644], ["Au", "2i", 0.5179, 0.1545, 0.2614], ["In", "2i", 0.4253, 0.7839, 0.3043], ["Si", "2i", -0.0645, 0.7298, 0.6863]], "relaxed_in": "r²SCAN", "starting_structure": "a calculated one from the Alexandria database"}, "values": {"sites": {"Au1": {"isomer_shift_mm_per_s": null, "quadrupole_splitting_mm_per_s": -1.15, "Vzz_1e21_V_per_m2": -9.99, "asymmetry": 0.72, "Vzz_axis": "at 32° to its shortest bond (to Si)"}, "Au2": {"isomer_shift_mm_per_s": null, "quadrupole_splitting_mm_per_s": 2.09, "Vzz_1e21_V_per_m2": 18.2, "asymmetry": 0.71, "Vzz_axis": "at 89° to its shortest bond (to Si)"}, "Au3": {"isomer_shift_mm_per_s": null, "quadrupole_splitting_mm_per_s": 1.87, "Vzz_1e21_V_per_m2": 15.3, "asymmetry": 0.99}, "Au4": {"isomer_shift_mm_per_s": null, "quadrupole_splitting_mm_per_s": -3.0, "Vzz_1e21_V_per_m2": -25.5, "asymmetry": 0.83, "Vzz_axis": "towards a neighbouring Si"}}}, "ground_state": {"method": "r²SCAN", "program": "dft", "energy_above_hull_meV_per_atom": 7, "magnetic_order": "none"}, "notes_on_the_results": {"notes": ["The parameters are for atoms at rest. Velocities are for the γ ray of 77.3 keV. The splitting has the sign of eQVzz, for the ground level's tabulated quadrupole moment Q of +547 mb (Stone, IAEA, INDC(NDS)-0833, 2021). A site's number counts its element's sites in the structure's order.", "At Au1 the isomer shift comes out as +1.62 mm/s.", "At Au2 the isomer shift comes out as +1.99 mm/s.", "At Au3 the isomer shift comes out as +1.86 mm/s.", "At Au3 the asymmetry is so near 1 that the quadrupole splitting and Vzz have no sign.", "At Au4 the isomer shift comes out as +2.40 mm/s.", "By Löwdin's projections in the DFT code, Au2's d orbitals hold 9.69 electrons, and dxy + dx²−y² − (dxz + dyz)/2 − dz² is −0.12, with z along the axis of Vzz; Au3's d orbitals hold 9.63 electrons, and dxy + dx²−y² − (dxz + dyz)/2 − dz² is −0.10, with z along the axis of Vzz; Au4's d orbitals hold 9.64 electrons, and dxy + dx²−y² − (dxz + dyz)/2 − dz² is +0.10, with z along the axis of Vzz. These counts move charge from anions to cations, so they compare only between sites with like neighbours, and to about 0.03 electron. A positive imbalance makes Vzz more positive, but uneven p orbitals, which aren't counted, often outweigh it.", "The isomer shift is against a source in Pt, from the density at the nucleus by a straight line that is fitted to the measured shifts of 12 sites. It misses those by nearly a fifth of their range, so the shift isn't given as a value.", "The remaining notes are on the crystal's structure and ground state.", "The crystal's relaxation moved far from the starting structure."]}, "run_times": {"this_property": ["r²SCAN single point with electric field gradients (12 atoms, 882 k-points): 55 s on 16 vCPUs (Intel Xeon).", "r²SCAN single point with electric field gradients on a coarser k-mesh as a check (12 atoms, 396 k-points): 3.0 min on 4 vCPUs (Intel Xeon).", "r²SCAN single point (12 atoms, 396 k-points): 59 s on 16 vCPUs (Intel Xeon).", "Together these used 43 vCPU-minutes."]}}